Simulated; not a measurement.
{"formula": "Y3ScO6", "space_group": "Cmc2_1", "property": "point defect", "of": {"defect": "O vacancy", "site": ["O", "8b", 0.1608, 0.0147, 0.2743]}, "method": {"name": "HSE06 supercell at one k-point, with the atoms held where r²SCAN left them after a search in PBEsol, and corrected for its size", "program": "VASP 6.6.1, with our DFT code for the band gap and the permittivities, and pydefect 0.10.1 for the correction", "known_error": "Seven anion vacancies' levels were 0.5 eV from measured ones on average."}, "notes": ["The remaining notes are on the crystal's structure and ground state.", "The gap in r²SCAN is typically 20 to 30% too narrow, by our tests."], "caution": "Some of these results are doubtful; see the notes after them.", "structure": {"cell": {"a": 8.909, "b": 10.938, "c": 5.533}, "sites": [["Y", "4a", 0, 0.1028, 0], ["Y", "8b", 0.1998, 0.3874, 0.053], ["Sc", "4a", 0, 0.3388, 0.57], ["O", "4a", 0, 0.2775, 0.2254], ["O", "4a", 0, 0.4825, 0.8346], ["O", "8b", 0.1557, 0.2477, 0.7494], ["O", "8b", 0.1608, 0.0147, 0.2743]], "relaxed_in": "r²SCAN", "starting_structure": "a calculated one from the Alexandria database"}, "values": {"host_band_gap_eV": 5.39, "stable_charges": [2, 1, 0, -1], "transition_levels": [{"charges": "+2/+1", "above_valence_band_eV": 3.55, "below_conduction_band_eV": 1.85}, {"charges": "+1/0", "above_valence_band_eV": 4.26, "below_conduction_band_eV": 1.13}, {"charges": "0/-1", "above_valence_band_eV": 4.97, "below_conduction_band_eV": 0.43}]}, "ground_state": {"method": "r²SCAN", "program": "our DFT code", "energy_above_hull_meV_per_atom": 66, "magnetic_order": "none"}, "notes_on_the_results": {"notes": ["Charges from +2 to −2 were calculated, in a supercell of 80 atoms whose images lie 10.5 Å apart. There, at one mean-value k-point, away from Γ, VASP relaxed twelve defect structures with PBEsol, and then, with r²SCAN, the best at each charge that the defect held. A relaxation stops, often at its first step in the second functional, once it is predicted to gain under 4 meV more in the first or 8 meV in the second, and that gain is counted. One that runs out of steps may have up to 50 meV left. The size correction (after Kumagai and Oba) uses a static permittivity of 14.4 to 17.9 by axis. Of three sites it is on the one that is lowest at a charge of +2, by 0.61 and 0.66 eV in PBEsol. Its other charges were started only there, and on another site its levels may differ. Of the four sites that O has, only three were calculated.", "VASP then ran HSE06 on five of the defect's structures and on the perfect cell, with the atoms held. Those are the states that were stable in r²SCAN or might become so, and the hybrid hasn't tested any other charge. The valence-band top is the perfect cell's highest level, moved by r²SCAN's step from its k-point to the true top, and the gap of 5.4 eV is HSE06's by our DFT code.", "As the Fermi level rises through the gap, the defect's charge goes from +2 to +1, then 0, then −1. (+2/+1) lies 3.55 eV above the valence-band top and 1.85 eV below the conduction-band bottom. (+1/0) lies 4.26 eV above the valence-band top and 1.13 eV below the conduction-band bottom. (0/−1) lies 4.97 eV above the valence-band top and 0.43 eV below the conduction-band bottom.", "Counting from the valence-band top, the study from r²SCAN's energies, in the same gap, has (+2/+1) at 3.46 eV; (+1/0) at 4.29 eV; (0/−1) at 4.82 eV; (−1/−2) at 5.36 eV.", "At a charge of +2, its 4 nearest Y (at first 2.23 to 2.30 Å away) move about 0.25 Å outwards. At a charge of +1, with one unpaired electron and 76% of the atoms' spin on four Y, its 4 nearest Y (at first 2.23 to 2.30 Å away) move about 0.1 Å outwards. At a charge of 0, its 4 nearest Y (at first 2.23 to 2.30 Å away) move about 0.05 Å outwards. At a charge of −1, with one unpaired electron and 68% of the atoms' spin on two Y and two Sc, its 4 nearest Y (at first 2.23 to 2.30 Å away) move about 0.05 Å outwards.", "HSE06 often makes so wide a gap too narrow, by a few tenths of an eV or, in the widest, by over 2 eV, so levels may lie further from one edge or both than is given, and one just inside the true gap may be missed.", "The remaining notes are on the crystal's structure and ground state.", "The crystal lies 66 meV per atom above another structure of this formula, one built by analogy with a form of Ho₃ScO₆, in space group R-3."]}, "run_times": {"this_property": ["Our DFT code, r²SCAN single point (20 atoms, 36 k-points): 12 s on 4 vCPUs (AMD EPYC).", "Our DFT code, HSE06 single point with band energies (20 atoms, 36 k-points, bands at 3 k-points): 87 s on 16 vCPUs (AMD EPYC).", "Our DFT code, r²SCAN single point with band energies (20 atoms, 64 k-points, bands at 4 k-points): 14 s on 4 vCPUs (AMD EPYC).", "Our DFT code, r²SCAN DFPT Γ-point phonons, permittivity and Born charges with their ground state (20 atoms, 36 k-points, further k-points of its own for the field's response): 52 s on 16 vCPUs (AMD EPYC).", "pydefect, finite-size charge corrections, 18 runs: 2 to 3 s each on 4 vCPUs, summing to 43 s.", "Its runs, timed or not, include those on the perfect crystal, and the semilocal search for the defect's structures."]}}